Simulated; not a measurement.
{"material": "amorphous W₈₀Cu₁₅P₅", "nominal_atomic_percent": {"Cu": 15.0, "P": 5.0, "W": 80.0}, "how_its_cells_were_made": "The learned potential PET-MAD-S 1.6 cooled 6 melts of about 100 atoms (starting temperature 3200 to 3700 K) at 35 to 40 K/ps, with its pressure corrected to DFT's, to 45% of their starting temperature, and then to 300 K in a few ps. VASP, in r²SCAN at one k-point, without spin, then relaxed each glass's atoms and volume at 0 K. So fast a quench leaves more disorder than a real glass has, and the composition may really crystallise or unmix.", "cells": 6, "density": {"method": "The volume that VASP's r²SCAN gave after the learned potential's quench.", "known_error": "Against 31 measured amorphous metals it was 3% high on average, and its root-mean-square error in a change was 9%.", "g_per_cm3": 16.9}, "resistivity": {"method": "Calculated by the Kubo–Greenwood formula, in r²SCAN without spin, by our plane-wave PAW DFT code, at 500 eV on a shifted 3×3×3 mesh. The formula's delta function is broadened to a half-width of 0.1 eV at 1/e of its height. The cells' conductivities are averaged over the axes and then over the cells. The structure is VASP's relaxed one, with no thermal motion, so the temperature enters only by the Fermi function. Spin–orbit coupling, localisation beyond the cell, and a real sample's impurities, voids and surfaces are left out.", "known_error": "It narrowly missed our bar on 93 measured amorphous metals with under 40% of Mn, Fe and Co. It was about 10% low on average, and the root-mean-square error of the logarithm was 26% (32% among films), against 53% for one constant. By a split made afterwards, the 71 that are based on transition metals give 21% against 28%, with 83% of clearly different pairs in the right order, where our bar is 85%. All ten that measure over 300 µΩ cm came out at 0.4 to 0.7 of that. Only one of the 93 held nitrogen, and none was a boride or phosphide of an early transition metal.", "numerical_tests": "In tests on other cells, a 4×4×4 mesh moved seven resistivities by −2 to +7%. In PBEsol, 200 atoms moved three glasses' by about 1%, and raised a better conductor's by 19%. Our own sum on VASP's matrix elements agreed within 3% in three cells, in r²SCAN and PBEsol.", "cautions": ["Some of these results are doubtful; see the notes after them."], "at_300_k_microohm_cm": 150.0, "its_standard_error_over_the_cells": 3.0, "by_cell_microohm_cm": {"1": 144.0, "2": 148.0, "3": 154.0, "4": 143.0, "5": 160.0, "6": 152.0}, "at_other_broadenings_microohm_cm": {"0.05 eV": 159.0, "0.2 eV": 148.0, "0.4 eV": 144.0}, "notes_on_the_results": {"cautions": ["In cell 5, the program found no broadening at which the conductivity is level at 300 K.", "Among the checked alloys that were calculated at 100 to 200 µΩ cm, one constant did as well as this method (22%), so a small difference from another such alloy may not be real."]}}, "thermal_conductivity": {"method": "The electrons' part is from the same Kubo–Greenwood sums, in r²SCAN without spin, by our plane-wave PAW DFT code. The vibrations' part is by the harmonic theory of Allen and Feldman, in r²SCAN without spin, by our plane-wave PAW DFT code. That relaxed the atoms of cells 1 and 2 again, and found the force constants by perturbation theory, at 500 eV and Γ with the levels smeared by 0.2 eV. They were interpolated to 4×4×4 wavevectors, and the theory's delta function was given a standard deviation of 0.46 to 0.47 meV. The structure is frozen at every temperature. Anharmonicity and the long free paths of sound waves are left out.", "known_error": "It failed our check on 17 totals from laboratories, with a root-mean-square error of the logarithm of 44%, against 42% for a guess from one resistivity for all. Without one paper's three Fe–Sn films, whose values are indirect, those are 27 and 39%. By a split made afterwards, the seven non-magnetic ones, all bulk glasses of Zr or Pd, give 9 and 15%, but are too few to judge by. The electrons' part has the resistivity's error. In five non-magnetic glasses the vibrations' part was 0.4 to 0.8 of what the measured total leaves after the Wiedemann–Franz law. Only room temperature was compared.", "total_at_300_k_w_per_m_k": 5.49, "electrons_part_at_300_k_w_per_m_k": 4.91, "their_lorenz_number_v2_per_k2": 2.45e-08, "vibrations_part_at_300_k_w_per_m_k": 0.58, "total_by_temperature_w_per_m_k": {"100 K": 2.1, "150 K": 2.98, "200 K": 3.83, "250 K": 4.66, "300 K": 5.49, "400 K": 7.15, "500 K": 8.83, "600 K": 10.5}}, "thermopower": {"method": "The same Kubo–Greenwood sums, in r²SCAN without spin, by our plane-wave PAW DFT code.", "known_error": "It isn't converged in the mesh or the broadening, and halving or doubling that flipped its sign in about a third of 270 alloys. In three papers' nine glasses, eight of them based on Ca or Ga, its sign was right, and its root-mean-square error was 4 µV/K, against 6 for guessing zero. It didn't follow their changes with composition.", "at_300_k_microvolt_per_k": 0.1, "its_standard_error_over_the_cells": 2.0, "at_other_broadenings_microvolt_per_k": {"0.05 eV": -0.8, "0.2 eV": 0.2}}, "density_of_states": {"method": "Our sums over the same levels, in r²SCAN without spin, by our plane-wave PAW DFT code, each broadened by exp(−x²/s²) with s = 0.15 eV, and counting both spins.", "known_error": "It wasn't checked against measurements. A measured Sommerfeld coefficient is larger than the bare one, by the electrons' coupling to vibrations and spins.", "at_the_fermi_level_per_ev_and_atom": 0.61, "bare_sommerfeld_coefficient_mj_per_k2_and_mole_of_atoms": 1.4, "by_depth_below_the_fermi_level_per_ev_and_atom": {"0.5 eV": 0.73, "1 eV": 0.85, "1.5 eV": 0.96, "2 eV": 1.05, "2.5 eV": 1.18, "3 eV": 1.31, "3.5 eV": 1.36, "4 eV": 1.33, "4.5 eV": 1.03, "5 eV": 0.84, "5.5 eV": 0.81, "6 eV": 0.42, "6.5 eV": 0.28, "7 eV": 0.25, "7.5 eV": 0.19, "8 eV": 0.14}}, "thermodynamics": {"method": "Our harmonic sums over the modes of cells 1 and 2, in r²SCAN without spin, by our plane-wave PAW DFT code, at constant volume and with no part for electrons or spins.", "known_error": "They weren't checked against measurements. They leave out anharmonicity, expansion, the glass transition and the configurational entropy.", "heat_capacity_j_per_g_k": {"100 K": 0.108, "150 K": 0.131, "200 K": 0.141, "250 K": 0.147, "300 K": 0.15, "400 K": 0.153, "500 K": 0.155, "600 K": 0.156}, "vibrational_entropy_at_300_k_j_per_k_and_mole_of_atoms": 36.8, "zero_point_energy_mev_per_atom": 27.9}, "run_times": ["r²SCAN ground state and Kubo–Greenwood sums in our DFT code, 6 runs (100 atoms): 304 to 405 s each on 16 vCPUs (AMD EPYC).", "r²SCAN relaxation, perturbation theory and Allen–Feldman sums in our DFT code, 2 runs (100 atoms): 783 to 887 s each on 16 vCPUs (AMD EPYC)."]}